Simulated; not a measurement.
{"formula": "Rb2SrPuO4", "space_group": "P2/m", "property": "effective masses", "method": {"name": "r²SCAN without spin–orbit coupling or phonons, as the bare bands' conductivity masses, averaged over each edge's carriers at 300 K", "program": "The DFT code and BoltzTraP2 26.3.1"}, "notes": ["A carrier's mass is the harmonic mean over directions.", "The distance to the next band is the least at one k-point, among the states within 0.1 eV of the edge.", "The moments are held in their order, which a real crystal may have lost at 300 K. Another order, even of nearly the same energy, can halve or double a heavy mass.", "Values are capped at 50 mₑ. A heavier mass is only rough, and the interpolation's noise can make it far too light.", "In reality an actinide's 5f bands are much changed by spin–orbit coupling and by correlation, which are left out, so the figures for any edge that is made of them are only a rough guide.", "The remaining notes are on the crystal's structure and ground state.", "A partly filled 5f shell has several states in r²SCAN, and a calculation can end in one that is up to 0.1 eV per atom above the lowest, with another gap and another ranking of the magnetic orders.", "r²SCAN puts the filled 5f levels of plutonium too high and the empty ones too low, so the real gap may be much wider than r²SCAN's, as it was by 1.5 to 2 eV in our tests of three dioxides.", "With spin–orbit coupling a gap in r²SCAN is usually too narrow, so it needn't be nearer the real one than the gap without.", "r²SCAN can choose the wrong magnetic order, or give one to a crystal that really has none."], "caution": "Some of these results are doubtful; see the notes after them.", "values": {"electron_mass_mₑ": 4.1, "electron_masses_by_direction_mₑ": {"at 17° from a": 2.2, "along b": 6.4, "at 17° from the normal to the ab plane": 8.2}, "electron_density_of_states_mass_mₑ": 5.3, "effective_density_of_conduction_states_at_300_K_per_cm3": 3e+20, "distance_to_the_next_conduction_band_of_its_spin_eV": 0.04, "hole_mass_mₑ": 17, "hole_masses_by_direction_mₑ": {"at 7° from [10−1]": 7.3, "at 2° from [101]": 48, "along b": "over 50"}, "hole_density_of_states_mass_mₑ": 12, "effective_density_of_valence_states_at_300_K_per_cm3": 1e+21, "distance_to_the_next_valence_band_of_its_spin_eV": 0.13}, "structure": {"cell": {"a": 6.295, "b": 3.631, "c": 6.836, "beta": 108.21}, "sites": [["Rb", "1a", 0, 0, 0], ["Rb", "1e", 0.5, 0.5, 0], ["Sr", "1f", 0, 0.5, 0.5], ["Pu", "1g", 0.5, 0, 0.5], ["O", "2m", 0.2674, 0, 0.6778], ["O", "2n", 0.2946, 0.5, 0.3181]], "relaxed_in": "r²SCAN", "starting_structure": "a calculated one from the Alexandria database"}, "ground_state": {"method": "r²SCAN", "program": "dft", "energy_above_hull_meV_per_atom": 0, "magnetic_order": "antiferromagnetic"}, "notes_on_the_results": {"notes": ["Holes: 7.30 mₑ at 7° from [10−1], 47.7 at 2° from [101] and 54 along b, with a harmonic mean of 17.0. Their density-of-states mass, with all bands and valleys, is 11.7 mₑ. At the edge's own wavevector, the next band of its spin lies 0.20 eV lower. Among the states within 0.1 eV of the edge, that vertical distance falls to about 0.13 eV.", "The gap of these bands, 1.38 eV, is well under HSE06's, 3.33, so their edges may be other states than the real ones, or have other shapes.", "The magnetic cell is twice as large as the crystal's primitive cell. That folds the bands, so the next band can be the same one, brought from another wavevector.", "The remaining notes are on the crystal's structure and ground state.", "The ground state's moments on plutonium are the spins alone, without the orbital moments that spin–orbit coupling brings. The real moments on plutonium, and their order, may be quite different, or they may vanish."], "on_the_method": {"known_error": "We have no test on magnets or on bands as narrow as its electrons' and holes', whose masses depend strongly on the functional, and whose real carriers often hop as small polarons."}}, "run_times": {"this_property": ["r²SCAN single point with band energies, 5 runs (16 atoms, 5×5×5 k-mesh, spin-polarised): from 16 s (bands at 56 k-points) to 62 s (bands at 320 k-points) on 16 vCPUs, summing to 3.6 min.", "BoltzTraP2, band interpolation and Boltzmann transport (16 atoms, 14 bands, 403 irreducible k-points): 9 s on 4 vCPUs (AMD EPYC).", "Together these used 59 vCPU-minutes."]}}